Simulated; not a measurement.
{"material": "R-3m As(0001) on Pnnm CuSe₂(010)", "family": "joints between two conductors", "design": {"substrate": "CuSe2", "film": "As", "fit": 1}, "method": "One abrupt interface between two stoichiometric slabs in vacuum, at 0 K, with the film strained to the substrate. Indices are on the axes of each space group's standard setting. Each crystal was relaxed beforehand in r²SCAN+rVV10 in VASP. The learned potential PET-MAD ranked its faces and endings, and with D3 chose the arrangement, and but for magnetic metals and some other magnets set the film's thinning and inner displacements and each slab's far face, which DFT holds as they are. r²SCAN+rVV10 in our DFT code (PAW, 480 eV, dipole correction) relaxed up to 6 Å on each side of the interface, and the same atoms of each slab alone, for up to three pairs of endings. The values are those of the pair with the highest work of separation less the cost of its two cuts, which is the potential's less what the bare slabs gain in DFT.", "check_against_measurements": {"summary": "The works were compared with published values for 30 pairs. The 6 pairs of solid elements, whose values rest on estimated surface energies, were 0.27 J/m² off (root mean square), but the 24 of a metal on a carbide, nitride or boride, mostly measured as liquid drops and then raised by 28% (the median by which the solid metals' calculated surface energies exceed their liquids' measured surface tensions), were 1.3 J/m² too high on average, and their differences hardly beat predicting none (1.15 against 1.26 J/m²). The work functions of 41 faces, nearly all of elements, were 0.31 eV off, and 0.11 eV too low on average. Works between other compounds, and the distance, are unchecked. About a fifth of the library was added after this comparison: most of its magnets, ordered alloys and semimetals, every crystal of over 24 atoms, and those with Pr, Nd or a noble gas.", "properties": {"work of separation": {"bar": "missed, with an error in a change of 1.18 J/m², against a bar of 0.45 and 1.44 for predicting no change", "least_change_taken_as_resolved": "1.45 J/m²"}, "contact potential": {"bar": "missed, with an error in a change of 0.41 eV, against a bar of 0.30 and 0.82 for predicting no change", "least_change_taken_as_resolved": "0.45 eV"}}}, "warnings": ["Nothing tests how far the two crystals would react in time, or whether this interface could be grown. Other faces, endings or oxygen contents can give very different values."], "caution": "Some of these results are doubtful; see the notes after them.", "substrate": {"formula": "CuSe2", "space_group": "Pnnm", "lattice_lengths_A": [5.006, 6.195, 3.737], "face": "(010)", "cells_in_the_ending": 1, "outer_planes_before_relaxing": "Se, Cu at 0.7 Å, Se at 1.4 Å", "on_the_relaxed_bare_face": "each element's outermost atom lies at a depth of 0.0 Å for Se and 0.9 Å for Cu", "bare_work_function_eV": 5.21}, "film": {"formula": "As", "space_group": "R-3m", "lattice_lengths_A": [3.765, 3.765, 10.711], "face": "(0001)", "cells_in_the_ending": 1, "outer_planes_before_relaxing": "As, As at 1.3 Å", "note": "The lattice lengths are the unstrained crystal's, and the bare levels the strained film's.", "bare_work_function_eV": 4.53}, "fit": "6 cells of As(0001) on 4 of CuSe₂(010), with [1-210] along [001], in 74.8 Å² and 96 atoms; the film is strained by +2.3% and −0.8% in the plane and −1.7% along its normal", "values": {"work_of_separation_J_per_m2": 0.36, "shortest_distance_across_A": 3.13, "contact_potential_eV": -0.68}, "standard_errors": {}, "definitions": {"work_of_separation_J_per_m2": "The energy to part the interface into two relaxed slabs, with the film still strained.", "shortest_distance_across_A": "The shortest distance between an atom of the substrate and one of the film.", "contact_potential_eV": "The film's work function less the substrate's, on the bare faces that join."}, "search": ["the learned potential PET-MAD, with D3's dispersion, relaxed 32 placings, and has a work of separation of 0.36 J/m² for this one", "CuSe₂ ends, before relaxing and in one cell of its face, in Se, Cu at 0.7 Å, Se at 1.4 Å", "As ends, before relaxing and in one cell of its face, in As, As at 1.3 Å"], "other_endings": [], "bonding": "shortest distance across 3.13 Å (As–Se, the film's atom first); contacts within 1.17 times their covalent radii and 0.7 Å of both atoms' shortest: none", "structure": {"cell_A": [[3.737, 0.0, 0.0], [0.0, 20.024, 0.0], [0.0, 0.0, 40.32]], "symbols": "Se Cu Se Se Cu Se Se Cu Se Se Cu Se Se Cu Se Se Cu Se Se Cu Se Se Cu Se Se Cu Se Se Cu Se Se Cu Se Se Cu Se Se Cu Se Se Cu Se Se Cu Se Se Cu Se As As As As As As As As As As As As As As As As As As As As As As As As As As As As As As As As As As As As As As As As As As As As As As As As", "substrate_atoms": 48, "positions_from_the_learned_potential_A": [[3.73, 3.91, 7.44], [1.86, 2.55, 8.35], [3.73, 0.89, 8.71], [1.86, 3.47, 10.63], [3.73, 0.02, 11.26], [1.86, 1.56, 11.99], [3.72, 4.06, 13.73], [1.83, 2.53, 14.44], [3.68, 0.98, 15.06], [1.8, 3.41, 17.08], [3.52, 0.01, 17.33], [1.64, 1.34, 18.24], [3.73, 8.92, 7.44], [1.86, 7.56, 8.35], [3.73, 5.89, 8.71], [1.86, 8.47, 10.63], [3.73, 5.03, 11.26], [1.86, 6.57, 11.99], [0.06, 9.08, 13.7], [1.91, 7.53, 14.42], [0.02, 5.97, 15.09], [2.05, 8.41, 16.91], [3.73, 5.05, 17.41], [1.92, 6.46, 18.26], [3.73, 13.93, 7.44], [1.86, 12.56, 8.35], [3.73, 10.9, 8.71], [1.86, 13.48, 10.63], [3.73, 10.03, 11.26], [1.86, 11.57, 11.99], [0.02, 14.08, 13.73], [1.91, 12.54, 14.44], [0.06, 10.99, 15.06], [1.94, 13.42, 17.07], [0.23, 10.02, 17.32], [2.11, 11.35, 18.23], [3.73, 18.93, 7.44], [1.86, 17.57, 8.35], [3.73, 15.91, 8.71], [1.86, 18.49, 10.63], [3.73, 15.04, 11.26], [1.86, 16.58, 11.99], [3.68, 19.09, 13.7], [1.82, 17.54, 14.43], [3.71, 15.98, 15.09], [1.69, 18.42, 16.92], [0.0, 15.07, 17.4], [1.81, 16.47, 18.26], [0.96, 14.25, 32.88], [2.83, 15.37, 31.6], [0.96, 16.53, 29.35], [0.96, 14.32, 28.08], [2.83, 15.43, 25.84], [0.96, 16.55, 24.57], [0.96, 14.38, 22.42], [2.84, 15.44, 21.08], [2.83, 17.59, 32.88], [0.96, 18.71, 31.6], [2.83, 19.87, 29.35], [2.83, 17.65, 28.08], [0.96, 18.77, 25.84], [2.83, 19.89, 24.57], [2.85, 17.73, 22.24], [0.99, 18.86, 20.96], [0.96, 0.9, 32.88], [2.83, 2.02, 31.6], [0.96, 3.18, 29.35], [0.96, 0.97, 28.08], [2.83, 2.08, 25.84], [0.96, 3.2, 24.57], [1.01, 1.01, 22.32], [2.88, 2.17, 21.09], [2.83, 4.24, 32.88], [0.96, 5.36, 31.6], [2.83, 6.52, 29.35], [2.83, 4.3, 28.08], [0.96, 5.42, 25.84], [2.82, 6.53, 24.57], [2.83, 4.36, 22.42], [0.95, 5.42, 21.09], [0.96, 7.57, 32.88], [2.83, 8.69, 31.6], [0.96, 9.86, 29.35], [0.96, 7.64, 28.08], [2.83, 8.76, 25.84], [0.96, 9.88, 24.57], [0.94, 7.72, 22.24], [2.81, 8.85, 20.96], [2.83, 10.91, 32.88], [0.96, 12.03, 31.6], [2.83, 13.2, 29.35], [2.83, 10.98, 28.08], [0.96, 12.09, 25.84], [2.82, 13.22, 24.57], [2.78, 11.02, 22.33], [0.91, 12.19, 21.09]], "relaxed_positions_A": [[3.73, 3.91, 7.44], [1.86, 2.55, 8.35], [3.73, 0.89, 8.71], [1.86, 3.47, 10.63], [3.73, 0.02, 11.26], [1.86, 1.56, 11.99], [3.73, 4.06, 13.78], [1.84, 2.53, 14.43], [3.69, 0.99, 15.07], [1.84, 3.44, 17.16], [3.55, -0.0, 17.34], [1.69, 1.33, 18.25], [3.73, 8.92, 7.44], [1.86, 7.56, 8.35], [3.73, 5.89, 8.71], [1.86, 8.47, 10.63], [3.73, 5.03, 11.26], [1.86, 6.57, 11.99], [0.05, 9.08, 13.73], [1.91, 7.53, 14.43], [0.03, 5.97, 15.12], [2.04, 8.43, 16.97], [3.76, 5.06, 17.46], [1.96, 6.48, 18.32], [3.73, 13.93, 7.44], [1.86, 12.56, 8.35], [3.73, 10.9, 8.71], [1.86, 13.48, 10.63], [3.73, 10.03, 11.26], [1.86, 11.57, 11.99], [-0.0, 14.07, 13.78], [1.89, 12.54, 14.43], [0.04, 11.01, 15.07], [1.89, 13.45, 17.16], [0.18, 10.01, 17.34], [2.05, 11.34, 18.25], [3.73, 18.93, 7.44], [1.86, 17.57, 8.35], [3.73, 15.91, 8.71], [1.86, 18.49, 10.63], [3.73, 15.04, 11.26], [1.86, 16.58, 11.99], [3.68, 19.09, 13.74], [1.82, 17.54, 14.43], [3.7, 15.98, 15.12], [1.69, 18.45, 16.97], [-0.03, 15.07, 17.46], [1.78, 16.49, 18.32], [0.96, 14.2, 32.98], [2.83, 15.32, 31.7], [0.96, 16.49, 29.45], [0.96, 14.27, 28.19], [2.83, 15.38, 25.95], [0.96, 16.5, 24.66], [0.98, 14.43, 22.44], [2.86, 15.48, 21.09], [2.83, 17.54, 32.98], [0.96, 18.66, 31.7], [2.83, 19.82, 29.45], [2.83, 17.61, 28.19], [0.96, 18.72, 25.95], [2.83, 19.85, 24.67], [2.85, 17.78, 22.22], [0.99, 18.9, 20.92], [0.96, 0.85, 32.98], [2.83, 1.97, 31.7], [0.96, 3.14, 29.45], [0.96, 0.92, 28.19], [2.83, 2.04, 25.95], [0.96, 3.16, 24.67], [1.01, 1.05, 22.32], [2.87, 2.23, 21.08], [2.83, 4.19, 32.98], [0.96, 5.31, 31.7], [2.83, 6.48, 29.45], [2.83, 4.26, 28.19], [0.96, 5.37, 25.95], [2.83, 6.48, 24.66], [2.8, 4.42, 22.44], [0.93, 5.46, 21.09], [0.96, 7.53, 32.98], [2.83, 8.65, 31.7], [0.96, 9.81, 29.45], [0.96, 7.6, 28.19], [2.83, 8.71, 25.95], [0.96, 9.83, 24.67], [0.93, 7.76, 22.22], [2.8, 8.88, 20.92], [2.83, 10.87, 32.98], [0.96, 11.99, 31.7], [2.83, 13.15, 29.45], [2.83, 10.93, 28.19], [0.96, 12.05, 25.95], [2.83, 13.17, 24.67], [2.78, 11.06, 22.31], [0.91, 12.24, 21.08]], "largest_force_eV_per_A": 0.029}, "notes_on_the_results": {"warnings": ["As has few states at its Fermi level, which its faces, strain or doping can therefore move, and it's calculated without spin–orbit coupling."]}, "run_times": ["structure search with the learned potential PET-MAD and D3 (96 atoms): 99 s on 16 vCPUs (Intel Xeon).", "r²SCAN+rVV10 relaxation of a slab in our DFT code, 3 runs (48 to 96 atoms): 48 to 573 s each on 16 vCPUs (Intel Xeon).", "r²SCAN+rVV10 single point of a slab in our DFT code (96 atoms): 245 s on 60 vCPUs (AMD EPYC).", "r²SCAN+rVV10 single point of a slab in our DFT code, 2 runs (48 atoms): 130 to 278 s each on 16 vCPUs (AMD EPYC, Intel Xeon)."]}